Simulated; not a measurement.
{"formula": "RbAgBiF5", "space_group": "C2/c", "property": "effective masses", "method": {"name": "r²SCAN without spin–orbit coupling or phonons, as the bare bands' conductivity masses, averaged over each edge's carriers at 300 K", "program": "The DFT code and BoltzTraP2 26.3.1", "known_error": "Without spin–orbit coupling, masses in compounds of Tl, Pb, Bi, Po or At can be far off, and in our tests on two lead chalcogenides were about four times the measured ones or more."}, "notes": ["A carrier's mass is the harmonic mean over directions.", "The distance to the next band is the least at one k-point, among the states within 0.1 eV of the edge.", "Spin–orbit coupling on its heavy atoms can change the masses markedly.", "Coordinates of k are in the reciprocal axes of the conventional cell.", "The remaining notes are on the crystal's structure and ground state.", "r²SCAN puts Cu's and Ag's filled d levels too high, so such a compound's gap is typically 1 to 2 eV too narrow, and can close.", "With spin–orbit coupling a gap in r²SCAN is usually too narrow, so it needn't be nearer the real one than the gap without."], "structure": {"cell": {"a": 7.11, "b": 11.017, "c": 8.31, "beta": 103.07}, "sites": [["Rb", "4e", 0, 0.3483, 0.25], ["Ag", "4e", 0, 0.664, 0.25], ["Bi", "4a", 0, 0, 0], ["F", "4e", 0, 0.0879, 0.25], ["F", "8f", 0.1088, 0.1808, 0.6044], ["F", "8f", 0.1883, 0.4431, 0.9672]], "relaxed_in": "r²SCAN", "starting_structure": "a calculated one from the Alexandria database"}, "values": {"electron_mass_mₑ": 0.99, "electron_masses_by_direction_mₑ": {"along b": 0.87, "at 11° from the normal to the ab plane": 0.92, "at 11° from a": 1.3}, "electron_density_of_states_mass_mₑ": 1.5, "effective_density_of_conduction_states_at_300_K_per_cm3": 4.8e+19, "conduction_bottom_at": "zone-boundary point k = (0.5, 0.5, 0)", "distance_to_the_next_conduction_band_eV": 0.45, "hole_mass_mₑ": 2.7, "hole_masses_by_direction_mₑ": {"at 10° from [101]": 2.2, "along b": 2.3, "along [10−1]": 4.7}, "hole_density_of_states_mass_mₑ": 2.5, "effective_density_of_valence_states_at_300_K_per_cm3": 1e+20, "valence_top_at": "zone-boundary point k = (0, 1, 0)", "distance_to_the_next_valence_band_eV": 0.2}, "ground_state": {"method": "r²SCAN", "program": "dft", "energy_above_hull_meV_per_atom": 92, "magnetic_order": "none"}, "run_times": {"this_property": ["r²SCAN single point with band energies, 5 runs (16 atoms, 30 k-points): from 18 s (bands at 60 k-points) to 56 s (bands at 320 k-points) on 16 vCPUs (Intel Xeon), summing to 2.9 min.", "BoltzTraP2, band interpolation and Boltzmann transport (16 atoms, 5 bands, 573 irreducible k-points): 6 s on 4 vCPUs (Intel Xeon).", "Together these used 47 vCPU-minutes."]}}